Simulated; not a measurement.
{"formula": "TlVO2(SO4)·3H2O", "space_group": "P2_1", "property": "Raman spectrum", "method": {"name": "harmonic modes at Γ, from force constants, Born charges and Raman tensors by perturbation theory in r²SCAN, with Placzek's formula for a powder's areas at 532 nm and 300 K, off resonance", "program": "The DFT code, with our own scripts for the modes, their symmetries and their areas", "known_error": "In our tests on 40 insulators, half of 110 measured Raman lines were met within 1.4%, and nine in ten within 7%; the line of largest area was the one that is measured strongest in 8 of 10 crystals (whose spectra we took from memory), and no efficiency was set against a measured one."}, "notes": ["Strongest means of largest area. Widths aren't calculated, and a narrow line may stand taller.", "Only a few kinds of bond are examined in naming a mode's motion, so it may also stretch others.", "The vibrations are calculated without spin–orbit coupling, which can shift them with such heavy atoms.", "Stability away from Γ wasn't calculated.", "The remaining notes are on the crystal's structure and ground state.", "In our tests on thirteen oxides of pentavalent V, the gap in r²SCAN was from 13% narrower than the measured one to 30% wider, and more often wider."], "caution": "Some of these results are doubtful; see the notes after them.", "structure": {"cell": {"a": 6.212, "b": 9.797, "c": 6.703, "beta": 107.99}, "sites": [["Tl", "2a", 0.1794, -0.0034, 0.1784], ["V", "2a", 0.123, 0.3418, 0.3765], ["H", "2a", 0.0266, 0.1083, 0.6489], ["H", "2a", 0.1906, 0.613, 0.2675], ["H", "2a", 0.2794, 0.5499, 0.6921], ["H", "2a", 0.3252, 0.4161, 0.8177], ["H", "2a", 0.3897, 0.6881, 0.076], ["H", "2a", 0.4694, 0.1968, 0.6903], ["S", "2a", 0.4141, 0.847, 0.7346], ["O", "2a", 0.0449, 0.2895, 0.137], ["O", "2a", 0.0681, 0.5538, 0.2881], ["O", "2a", 0.1821, 0.2006, 0.5164], ["O", "2a", 0.1787, 0.8725, 0.5882], ["O", "2a", 0.2258, 0.4559, 0.6887], ["O", "2a", 0.3777, 0.7097, 0.2134], ["O", "2a", 0.4402, 0.3886, 0.3977], ["O", "2a", 0.4419, 0.7019, 0.7885], ["O", "2a", 0.4609, 0.9341, 0.9186]], "relaxed_in": "r²SCAN", "starting_structure": "a calculated one from the Materials Project"}, "values": {"lines_allowed_by_symmetry": 105, "strongest_line_cm-1": 878, "strongest_line_percent_of_area": 12, "strongest_line_efficiency_1e-9_per_cm_per_sr": 150, "total_efficiency_1e-9_per_cm_per_sr": 1200, "lines": [{"frequency_cm-1": 32, "symmetry": "A", "area_percent_of_strongest": null, "kinetic_energy_and_motion": "Tl 81%"}, {"frequency_cm-1": 40, "symmetry": "A", "area_percent_of_strongest": null, "kinetic_energy_and_motion": "Tl 89%"}, {"frequency_cm-1": 45, "symmetry": "B", "area_percent_of_strongest": null, "kinetic_energy_and_motion": "Tl 93%"}, {"frequency_cm-1": 52, "symmetry": "A", "area_percent_of_strongest": 39, "kinetic_energy_and_motion": "Tl 53%, O 30%"}, {"frequency_cm-1": 53, "symmetry": "B", "area_percent_of_strongest": 21, "kinetic_energy_and_motion": "Tl 57%, O 26%"}, {"frequency_cm-1": 56, "symmetry": "A", "area_percent_of_strongest": 14, "kinetic_energy_and_motion": "O 53%, V 18%, Tl 17%"}, {"frequency_cm-1": 62, "symmetry": "B", "area_percent_of_strongest": 13, "kinetic_energy_and_motion": "Tl 52%, O 30%"}, {"frequency_cm-1": 75, "symmetry": "A", "area_percent_of_strongest": 4, "kinetic_energy_and_motion": "O 58%, V 23%"}, {"frequency_cm-1": 88, "symmetry": "B", "area_percent_of_strongest": 2, "kinetic_energy_and_motion": "O 86%"}, {"frequency_cm-1": 92, "symmetry": "A", "area_percent_of_strongest": 2, "kinetic_energy_and_motion": "O 84%"}, {"frequency_cm-1": 102, "symmetry": "A", "area_percent_of_strongest": 10, "kinetic_energy_and_motion": "O 90%"}, {"frequency_cm-1": 105, "symmetry": "B", "area_percent_of_strongest": 2, "kinetic_energy_and_motion": "O 79%"}, {"frequency_cm-1": 116, "symmetry": "B", "area_percent_of_strongest": 6, "kinetic_energy_and_motion": "O 87%"}, {"frequency_cm-1": 117, "symmetry": "A", "area_percent_of_strongest": 6, "kinetic_energy_and_motion": "O 89%"}, {"frequency_cm-1": 128, "symmetry": "B", "area_percent_of_strongest": 1, "kinetic_energy_and_motion": "O 79%"}, {"frequency_cm-1": 141, "symmetry": "B", "area_percent_of_strongest": 4, "kinetic_energy_and_motion": "O 89%"}, {"frequency_cm-1": 145, "symmetry": "B", "area_percent_of_strongest": "<1", "kinetic_energy_and_motion": "O 88%"}, {"frequency_cm-1": 145, "symmetry": "A", "area_percent_of_strongest": 2, "kinetic_energy_and_motion": "O 89%"}, {"frequency_cm-1": 155, "symmetry": "A", "area_percent_of_strongest": "<1", "kinetic_energy_and_motion": "O 88%; shifts H₂O groups"}, {"frequency_cm-1": 166, "symmetry": "B", "area_percent_of_strongest": 2, "kinetic_energy_and_motion": "O 86%; shifts H₂O groups"}, {"frequency_cm-1": 168, "symmetry": "A", "area_percent_of_strongest": 7, "kinetic_energy_and_motion": "O 82%"}, {"frequency_cm-1": 181, "symmetry": "B", "area_percent_of_strongest": 5, "kinetic_energy_and_motion": "O 76%"}, {"frequency_cm-1": 182, "symmetry": "A", "area_percent_of_strongest": 3, "kinetic_energy_and_motion": "O 85%; shifts H₂O groups"}, {"frequency_cm-1": 185, "symmetry": "B", "area_percent_of_strongest": "<1", "kinetic_energy_and_motion": "O 86%; shifts H₂O groups"}, {"frequency_cm-1": 191, "symmetry": "A", "area_percent_of_strongest": 3, "kinetic_energy_and_motion": "O 80%; shifts H₂O groups"}, {"frequency_cm-1": 193, "symmetry": "A", "area_percent_of_strongest": 5, "kinetic_energy_and_motion": "O 88%; shifts H₂O groups"}, {"frequency_cm-1": 196, "symmetry": "B", "area_percent_of_strongest": 2, "kinetic_energy_and_motion": "O 84%; shifts H₂O groups"}, {"frequency_cm-1": 201, "symmetry": "B", "area_percent_of_strongest": 2, "kinetic_energy_and_motion": "O 80%"}, {"frequency_cm-1": 204, "symmetry": "A", "area_percent_of_strongest": 2, "kinetic_energy_and_motion": "O 84%"}, {"frequency_cm-1": 245, "symmetry": "A", "area_percent_of_strongest": 21, "kinetic_energy_and_motion": "O 76%, V 21%"}, {"frequency_cm-1": 250, "symmetry": "A", "area_percent_of_strongest": 13, "kinetic_energy_and_motion": "O 84%"}, {"frequency_cm-1": 251, "symmetry": "B", "area_percent_of_strongest": 5, "kinetic_energy_and_motion": "O 75%, V 19%"}, {"frequency_cm-1": 264, "symmetry": "B", "area_percent_of_strongest": 1, "kinetic_energy_and_motion": "O 85%"}, {"frequency_cm-1": 272, "symmetry": "B", "area_percent_of_strongest": 2, "kinetic_energy_and_motion": "O 78%; shifts H₂O groups"}, {"frequency_cm-1": 275, "symmetry": "A", "area_percent_of_strongest": 14, "kinetic_energy_and_motion": "O 76%, V 17%"}, {"frequency_cm-1": 289, "symmetry": "B", "area_percent_of_strongest": 15, "kinetic_energy_and_motion": "O 69%, V 27%"}, {"frequency_cm-1": 290, "symmetry": "A", "area_percent_of_strongest": 1, "kinetic_energy_and_motion": "O 62%, V 34%"}, {"frequency_cm-1": 296, "symmetry": "B", "area_percent_of_strongest": 13, "kinetic_energy_and_motion": "O 81%; shifts H₂O groups"}, {"frequency_cm-1": 299, "symmetry": "A", "area_percent_of_strongest": 5, "kinetic_energy_and_motion": "O 89%; shifts H₂O groups"}, {"frequency_cm-1": 313, "symmetry": "B", "area_percent_of_strongest": 8, "kinetic_energy_and_motion": "O 85%; shifts H₂O groups"}, {"frequency_cm-1": 317, "symmetry": "A", "area_percent_of_strongest": 2, "kinetic_energy_and_motion": "O 87%; shifts H₂O groups"}, {"frequency_cm-1": 366, "symmetry": "B", "area_percent_of_strongest": 9, "kinetic_energy_and_motion": "O 83%"}, {"frequency_cm-1": 368, "symmetry": "A", "area_percent_of_strongest": "<1", "kinetic_energy_and_motion": "O 84%"}, {"frequency_cm-1": 389, "symmetry": "B", "area_percent_of_strongest": 8, "kinetic_energy_and_motion": "O 90%; shifts H₂O groups"}, {"frequency_cm-1": 391, "symmetry": "A", "area_percent_of_strongest": 6, "kinetic_energy_and_motion": "O 89%; shifts H₂O groups"}, {"frequency_cm-1": 432, "symmetry": "B", "area_percent_of_strongest": 2, "kinetic_energy_and_motion": "O 81%, H 18%"}, {"frequency_cm-1": 434, "symmetry": "A", "area_percent_of_strongest": 2, "kinetic_energy_and_motion": "O 84%"}, {"frequency_cm-1": 444, "symmetry": "B", "area_percent_of_strongest": 9, "kinetic_energy_and_motion": "O 82%"}, {"frequency_cm-1": 446, "symmetry": "A", "area_percent_of_strongest": 11, "kinetic_energy_and_motion": "O 74%, V 15%"}, {"frequency_cm-1": 452, "symmetry": "A", "area_percent_of_strongest": 2, "kinetic_energy_and_motion": "H 63%, O 35%; turns H₂O groups"}, {"frequency_cm-1": 456, "symmetry": "B", "area_percent_of_strongest": 1, "kinetic_energy_and_motion": "H 66%, O 29%; turns H₂O groups"}, {"frequency_cm-1": 483, "symmetry": "A", "area_percent_of_strongest": 7, "kinetic_energy_and_motion": "O 68%, H 18%"}, {"frequency_cm-1": 489, "symmetry": "B", "area_percent_of_strongest": "<1", "kinetic_energy_and_motion": "O 76%"}, {"frequency_cm-1": 536, "symmetry": "A", "area_percent_of_strongest": 3, "kinetic_energy_and_motion": "H 88%; turns H₂O groups"}, {"frequency_cm-1": 545, "symmetry": "B", "area_percent_of_strongest": "<1", "kinetic_energy_and_motion": "H 81%, O 16%; turns H₂O groups"}, {"frequency_cm-1": 563, "symmetry": "A", "area_percent_of_strongest": 1, "kinetic_energy_and_motion": "H 68%, O 27%; turns H₂O groups"}, {"frequency_cm-1": 568, "symmetry": "B", "area_percent_of_strongest": "<1", "kinetic_energy_and_motion": "H 56%, O 34%; turns H₂O groups"}, {"frequency_cm-1": 577, "symmetry": "A", "area_percent_of_strongest": 1, "kinetic_energy_and_motion": "O 64%, H 19%, S 17%"}, {"frequency_cm-1": 590, "symmetry": "B", "area_percent_of_strongest": "<1", "kinetic_energy_and_motion": "H 49%, O 42%"}, {"frequency_cm-1": 607, "symmetry": "B", "area_percent_of_strongest": "<1", "kinetic_energy_and_motion": "O 67%, S 25%"}, {"frequency_cm-1": 611, "symmetry": "A", "area_percent_of_strongest": 1, "kinetic_energy_and_motion": "O 56%, S 22%, H 18%"}, {"frequency_cm-1": 616, "symmetry": "A", "area_percent_of_strongest": "<1", "kinetic_energy_and_motion": "H 81%, O 16%; turns H₂O groups"}, {"frequency_cm-1": 634, "symmetry": "B", "area_percent_of_strongest": "<1", "kinetic_energy_and_motion": "H 81%, O 17%; turns H₂O groups"}, {"frequency_cm-1": 665, "symmetry": "A", "area_percent_of_strongest": 8, "kinetic_energy_and_motion": "O 66%, S 20%"}, {"frequency_cm-1": 671, "symmetry": "B", "area_percent_of_strongest": "<1", "kinetic_energy_and_motion": "O 66%, S 19%"}, {"frequency_cm-1": 701, "symmetry": "A", "area_percent_of_strongest": 5, "kinetic_energy_and_motion": "H 91%; turns H₂O groups"}, {"frequency_cm-1": 711, "symmetry": "B", "area_percent_of_strongest": 1, "kinetic_energy_and_motion": "H 94%; turns H₂O groups"}, {"frequency_cm-1": 723, "symmetry": "A", "area_percent_of_strongest": 2, "kinetic_energy_and_motion": "H 92%; turns H₂O groups"}, {"frequency_cm-1": 723, "symmetry": "B", "area_percent_of_strongest": "<1", "kinetic_energy_and_motion": "H 92%; turns H₂O groups"}, {"frequency_cm-1": 733, "symmetry": "B", "area_percent_of_strongest": "<1", "kinetic_energy_and_motion": "H 92%; turns H₂O groups"}, {"frequency_cm-1": 742, "symmetry": "A", "area_percent_of_strongest": "<1", "kinetic_energy_and_motion": "H 92%; turns H₂O groups"}, {"frequency_cm-1": 826, "symmetry": "A", "area_percent_of_strongest": 1, "kinetic_energy_and_motion": "H 88%; turns H₂O groups"}, {"frequency_cm-1": 826, "symmetry": "B", "area_percent_of_strongest": 1, "kinetic_energy_and_motion": "H 90%; turns H₂O groups"}, {"frequency_cm-1": 878, "symmetry": "A", "area_percent_of_strongest": 100, "kinetic_energy_and_motion": "O 71%, V 25%"}, {"frequency_cm-1": 913, "symmetry": "B", "area_percent_of_strongest": 5, "kinetic_energy_and_motion": "O 69%, V 28%"}, {"frequency_cm-1": 954, "symmetry": "A", "area_percent_of_strongest": 39, "kinetic_energy_and_motion": "O 54%, S 27%; stretches S–O"}, {"frequency_cm-1": 954, "symmetry": "B", "area_percent_of_strongest": 6, "kinetic_energy_and_motion": "O 45%, S 33%, H 19%; stretches S–O"}, {"frequency_cm-1": 962, "symmetry": "B", "area_percent_of_strongest": 8, "kinetic_energy_and_motion": "O 75%, V 17%"}, {"frequency_cm-1": 967, "symmetry": "A", "area_percent_of_strongest": 76, "kinetic_energy_and_motion": "O 68%, V 15%"}, {"frequency_cm-1": 998, "symmetry": "B", "area_percent_of_strongest": "<1", "kinetic_energy_and_motion": "O 86%"}, {"frequency_cm-1": 999, "symmetry": "A", "area_percent_of_strongest": 2, "kinetic_energy_and_motion": "O 96%; stretches S–O"}, {"frequency_cm-1": 1006, "symmetry": "A", "area_percent_of_strongest": 2, "kinetic_energy_and_motion": "H 86%; turns H₂O groups"}, {"frequency_cm-1": 1006, "symmetry": "B", "area_percent_of_strongest": 2, "kinetic_energy_and_motion": "H 70%, O 24%; turns H₂O groups"}, {"frequency_cm-1": 1124, "symmetry": "A", "area_percent_of_strongest": 21, "kinetic_energy_and_motion": "O 61%, S 38%; stretches S–O"}, {"frequency_cm-1": 1129, "symmetry": "B", "area_percent_of_strongest": 6, "kinetic_energy_and_motion": "O 60%, S 37%; stretches S–O"}, {"frequency_cm-1": 1198, "symmetry": "A", "area_percent_of_strongest": 2, "kinetic_energy_and_motion": "O 55%, S 44%; stretches S–O"}, {"frequency_cm-1": 1225, "symmetry": "B", "area_percent_of_strongest": 2, "kinetic_energy_and_motion": "O 55%, S 44%; stretches S–O"}, {"frequency_cm-1": 1629, "symmetry": "A", "area_percent_of_strongest": "<1", "kinetic_energy_and_motion": "H 93%; bends H₂O groups"}, {"frequency_cm-1": 1632, "symmetry": "B", "area_percent_of_strongest": "<1", "kinetic_energy_and_motion": "H 93%; bends H₂O groups"}, {"frequency_cm-1": 1655, "symmetry": "A", "area_percent_of_strongest": "<1", "kinetic_energy_and_motion": "H 93%; bends H₂O groups"}, {"frequency_cm-1": 1662, "symmetry": "B", "area_percent_of_strongest": "<1", "kinetic_energy_and_motion": "H 94%; bends H₂O groups"}, {"frequency_cm-1": 1673, "symmetry": "B", "area_percent_of_strongest": "<1", "kinetic_energy_and_motion": "H 92%; bends H₂O groups"}, {"frequency_cm-1": 1678, "symmetry": "A", "area_percent_of_strongest": "<1", "kinetic_energy_and_motion": "H 93%; bends H₂O groups"}, {"frequency_cm-1": 3044, "symmetry": "A", "area_percent_of_strongest": 21, "kinetic_energy_and_motion": "H 94%; stretches O–H"}, {"frequency_cm-1": 3054, "symmetry": "B", "area_percent_of_strongest": 7, "kinetic_energy_and_motion": "H 93%; stretches O–H"}, {"frequency_cm-1": 3383, "symmetry": "A", "area_percent_of_strongest": 46, "kinetic_energy_and_motion": "H 94%; stretches O–H"}, {"frequency_cm-1": 3396, "symmetry": "B", "area_percent_of_strongest": 13, "kinetic_energy_and_motion": "H 94%; stretches O–H"}, {"frequency_cm-1": 3493, "symmetry": "A", "area_percent_of_strongest": 53, "kinetic_energy_and_motion": "H 95%; stretches O–H"}, {"frequency_cm-1": 3495, "symmetry": "B", "area_percent_of_strongest": 1, "kinetic_energy_and_motion": "H 95%; stretches O–H"}, {"frequency_cm-1": 3510, "symmetry": "A", "area_percent_of_strongest": 14, "kinetic_energy_and_motion": "H 95%; stretches O–H"}, {"frequency_cm-1": 3518, "symmetry": "B", "area_percent_of_strongest": 4, "kinetic_energy_and_motion": "H 96%; stretches O–H"}, {"frequency_cm-1": 3566, "symmetry": "A", "area_percent_of_strongest": 13, "kinetic_energy_and_motion": "H 93%; stretches O–H"}, {"frequency_cm-1": 3573, "symmetry": "B", "area_percent_of_strongest": 2, "kinetic_energy_and_motion": "H 93%; stretches O–H antisymmetrically"}, {"frequency_cm-1": 3672, "symmetry": "A", "area_percent_of_strongest": 7, "kinetic_energy_and_motion": "H 94%; stretches O–H"}, {"frequency_cm-1": 3672, "symmetry": "B", "area_percent_of_strongest": "<1", "kinetic_energy_and_motion": "H 94%; stretches O–H"}], "optical_modes_by_where_symmetry_allows_them": {"Raman and infrared": "53A + 52B"}, "mean_electronic_permittivity": 3.0}, "ground_state": {"method": "r²SCAN", "program": "dft", "energy_above_hull_meV_per_atom": 1, "magnetic_order": "none"}, "notes_on_the_results": {"notes": ["Its lines under 50 cm⁻¹ aren't counted among the strongest, in the shares or in the efficiencies. They lie close to the laser's own line, and their areas go nearly as the inverse square of an unsure frequency. As calculated, and in percent of the strongest line above 50 cm⁻¹, those areas are 12 at 32, 9 at 40 and 13 at 45 cm⁻¹.", "The line at 967 cm⁻¹ is 76% as strong as the strongest, so the calculation's error could make them change places.", "In the vibration at 878 cm⁻¹, with the largest move of an atom taken as 0.1 Å, the first-order changes of length include 0.00 to +0.02 Å for S–O (1.45 to 1.51 Å long, and changing most at 1.51) and −0.02 to +0.13 Å for V–O (1.61 to 1.65 Å long, and changing most at 1.65).", "For the three strongest lines above 50 cm⁻¹, the sites with at least 15% of the kinetic energy are: O3 (69%) and V (25%) in the A line at 878 cm⁻¹; O1 (43%), O7 (22%) and V (15%) in the A line at 967 cm⁻¹; H6 (89%) in the A line at 3493 cm⁻¹. An element's sites are numbered in the structure's order.", "Polar modes are given at their transverse frequencies, with only the Raman area that is scattered within about 15 cm⁻¹ of those. Their longitudinal and oblique waves scatter at other frequencies, up to 3682 cm⁻¹, and are left out of the lines, the total and the shares."]}, "run_times": {"this_property": ["r²SCAN DFPT Γ-point phonons, permittivity and Born charges with their ground state (36 atoms, 24 k-points, further k-points of its own for the field's response): 3.7 min on 16 vCPUs (Intel Xeon).", "r²SCAN DFPT Raman tensors and χ⁽²⁾ with their ground state (36 atoms, 18 k-points, 60-point k-mesh for the density and further k-points of its own for the field's response): 7.8 min on 16 vCPUs (Intel Xeon).", "Together these used 3.1 vCPU-hours."]}}